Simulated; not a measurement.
{"formula": "Li2GeAt4", "space_group": "C2/m", "property": "refractive index and optical absorption", "method": {"name": "r²SCAN+rVV10 by independent particles, moved to HSE06's gap, without excitons, local fields, phonons or spin–orbit coupling", "program": "dft", "known_error": "In our tests on 54 crystals with direct gaps over 1.2 eV, it missed the refractive index measured below the gap by 3% on average, while Abbe numbers were about a quarter too high, and absorption near the edge was often only half the measured."}, "notes": ["If p, d or f levels of At form a band edge, spin–orbit coupling mixes them, which can shrink the spread between polarisations.", "The onsets share the error of HSE06's gap. We have no test against measurement on compounds of Po or At, and in our tests on 56 of Tl, Pb or Bi, HSE06 without spin–orbit coupling missed the measured gap by 0.5 eV on average, and was usually too wide.", "Coordinates of k are in the reciprocal axes of the conventional cell.", "The remaining notes are on the crystal's structure and ground state.", "Nearly all the compounds of At from which the hull is built are copies of like elements' compounds, so a missing competing phase is likelier than usual.", "Spin–orbit coupling, left out unless a result names it, is strong in At. In our r²SCAN tests it raised four astatides' formation energies by 0.2 eV per At atom, lowered KAtF₄'s by as much, and narrowed the astatides' gaps by up to 0.9 eV.", "The gap in r²SCAN+rVV10 is typically 20 to 30% too narrow, by our tests.", "With spin–orbit coupling a gap in r²SCAN+rVV10 is usually too narrow, so it needn't be nearer the real one than the gap without."], "caution": "Some of these results are doubtful; see the notes after them.", "values": {"refractive_index_at_long_wavelengths": 2.69, "electronic_permittivity": 7.24, "refractive_index_at_589_nm": 3.15, "refractive_index_at_589_nm_by_polarisation": {"nearly perpendicular to the ab plane": 3.02, "along b": 3.18, "at 7° from a": 3.25}, "birefringence_at_long_wavelengths": 0.06, "birefringence_at_589_nm": 0.228, "abbe_number": null, "onset_of_direct_absorption_at_1_per_μm_eV": 2.2, "onset_above_band_gap_eV": 0.17, "onset_of_direct_absorption_at_10_per_μm_eV": 2.68, "direct_absorption_at_589_nm_per_μm": 0, "efficiency_of_an_ideal_solar_cell_0.5_μm_thick_by_direct_absorption_percent": 17.3}, "structure": {"cell": {"a": 16.009, "b": 4.342, "c": 7.619, "beta": 117.99}, "sites": [["Li", "4i", 0.2589, 0, 0.3152], ["Ge", "2a", 0, 0, 0], ["At", "4i", 0.1176, 0, 0.4548], ["At", "4i", 0.3684, 0, 0.0289]], "relaxed_in": "r²SCAN+rVV10", "starting_structure": "a guess, made by putting other elements into a known structure and scaling its cell"}, "ground_state": {"method": "r²SCAN+rVV10", "program": "dft", "energy_above_hull_meV_per_atom": 36, "magnetic_order": "none"}, "notes_on_the_results": {"notes": ["Every transition is moved up by 0.31 eV, which makes the least direct gap 2.11 eV, as in HSE06. The band gap in HSE06 is 2.03 eV, and without phonons nothing is absorbed between the two.", "The transition across r²SCAN+rVV10's least direct gap, at the zone-boundary point k = (1, 0, 0), is allowed: its Kane energy 2|p|²/m is 1.68 eV, as a mean over polarisations.", "Some polarisation reaches 1 per μm at 2.13 eV, and at 2.46 eV all of them do, a spread of 0.33 eV. The first polarisation lies nearly perpendicular to the bc plane and the last along b, 90° apart.", "Up to 9 eV, the mean ε₂, smoothed by 0.1 eV, has peaks of 16 at 3.8 eV and 6.9 at 6.8 eV.", "The mean index rises by 0.5145 from 656 to 486 nm, for an Abbe number of 4.2, which doesn't count, since the crystal absorbs at or near those wavelengths.", "Sunlight (AM1.5G) offers 14.0 mA/cm² above the band gap of 2.03 eV, of which a film 500 nm thick on a mirror, with no reflection at its front, absorbs 10.9 by direct transitions. With only the radiative loss of a perfect absorber with that gap, a film's efficiency would be 17.3%.", "Spin–orbit coupling, which is left out, narrows the least direct gap by 0.69 eV, and may move the onsets by as much. The absorption at 589 nm could then be much stronger. A solar cell's efficiency could be far from this one.", "The remaining notes are on the crystal's structure and ground state.", "The crystal's relaxation moved far from the starting structure."]}, "run_times": {"this_property": ["HSE06 single point with band energies (7 atoms, 48 k-points, bands at 6 k-points): 44 s on 16 vCPUs (Intel Xeon).", "r²SCAN+rVV10 single point with independent-particle optics, 2 runs (7 atoms, 64 k-points): 36 s (1 k-point for the optics, 15 empty bands) and 6.3 min (41 empty bands, k·p interpolation between the k-points) on 4 vCPUs (Intel Xeon).", "Together these used 39 vCPU-minutes."]}}